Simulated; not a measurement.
{"formula": "Sr2Ir3CuGa4", "space_group": "P-4m2", "property": "relaxed structure and formation energy", "method": {"name": "r²SCAN", "program": "our DFT code", "known_error": "On alloys and other crystals with few anions or none in our tests, it missed measured formation enthalpies by 0.05 eV per atom and volumes by 1.5% on average. Its competing phases and elements may have used any of our builds. Put on one zero, their energies agreed within 0.13 meV per atom in nine of ten, but about one magnetic run in fifty ended in another state."}, "notes": ["A learned potential took the relaxation's first steps, and DFT finished it. No distortion of lower symmetry was looked for, except any that an order of spins or orbitals brings, so the crystal may be unstable against one.", "The values with spin–orbit coupling rest on a further run, with no atom moved. All the others leave it out. In our tests on six compounds, our DFT code and VASP differed by 0.01 eV per atom on average in the coupling's effect on the formation energy.", "The hull is built from a list of measured and predicted phases of these elements, in the same method. Most of those were relaxed by a learned potential and then loosely by DFT, which in a few left the potential's cell as it was.", "In our tests the cohesive energies of 22 transition metals missed by 0.4 eV per atom on average, and a compound carries its elements' errors in proportion.", "The states at the Fermi level are averaged over about 0.1 eV.", "A label such as Ir1 counts that element's sites, in the structure's order.", "The formation energy is relative to fcc Sr (ferromagnetic in r²SCAN, unlike the real metal; the moments lower that metal by about 8 meV per Sr atom), fcc Ir, fcc Cu and α-Ga.", "Our list of phases has no other structure of this formula, so none was compared."], "values": {"formation_energy_eV_per_atom": -0.545, "energy_above_hull_meV_per_atom": 50, "cohesive_energy_eV_per_atom": 4.57, "band_gap_eV": 0.0, "states_at_fermi_level_per_eV_per_atom": 0.44, "unenhanced_sommerfeld_coefficient_mJ_per_K2_per_mol_of_atoms": 1.04, "density_g_per_cm3": 9.58, "volume_Å3_per_atom": 18.97, "magnetic_order": "none", "formation_energy_with_spin_orbit_eV_per_atom": -0.528, "band_gap_with_spin_orbit_eV": 0.0, "states_at_fermi_level_with_spin_orbit_per_eV_per_atom": 0.45, "dimensions_of_bonding": 3, "is_polar": false, "nearest_neighbours_Å": {"Cu–Ga": 2.5, "Ir–Ga": 2.5, "Sr–Ir": 3.29}, "neighbours": {"Sr": "6 Ir (4 at 3.29 and 2 at 3.33 Å), 8 Ga (4 at 3.30 and 4 at 3.36 Å) and 2 Cu at 3.33 Å", "Ir1": "4 Ga at 2.50 Å, 4 Cu at 3.04 Å and 4 Sr at 3.33 Å [distorted cuboctahedron]", "Ir2": "5 Ga at 2.53 Å and 4 Sr at 3.29 Å", "Cu": "4 Ga at 2.50 Å, 4 Ir at 3.04 Å and 4 Sr at 3.33 Å [distorted cuboctahedron]", "Ga1 and Ga2": "4 Ir at 2.53 Å, 4 Ga at 3.04 Å and 4 Sr at 3.36 Å [distorted cuboctahedron]", "Ga3": "3 Ir (2 at 2.50 and 1 at 2.53 Å), 2 Cu at 2.50 Å and 4 Sr at 3.30 Å"}, "lowest_mixture_of_other_formulas": [{"formula": "SrIr2Ga2", "space_group": "Fddd", "share_of_atoms": 0.75, "formation_energy_eV_per_atom": -0.674, "structure_is_by_analogy": true}, {"formula": "SrGa2", "space_group": "P6/mmm", "share_of_atoms": 0.15, "formation_energy_eV_per_atom": -0.602, "structure_is_from": "the Materials Project"}, {"formula": "Cu", "share_of_atoms": 0.1}], "energy_above_that_mixture_meV_per_atom": 50}, "structure": {"cell": {"a": 4.302, "c": 10.248}, "sites": [["Sr", "2g", 0, 0.5, 0.2476], ["Ir", "1a", 0, 0, 0], ["Ir", "2g", 0, 0.5, 0.6299], ["Cu", "1b", 0.5, 0.5, 0], ["Ga", "1c", 0.5, 0.5, 0.5], ["Ga", "1d", 0, 0, 0.5], ["Ga", "2g", 0, 0.5, 0.8765]], "relaxed_in": "r²SCAN", "before_relaxation": {"source": "a calculated one from the Alexandria database", "space_group": "P-4m2", "cell": {"a": 4.348, "c": 10.338}, "sites": [["Sr", "2g", 0, 0.5, 0.2472], ["Ir", "1a", 0, 0, 0], ["Ir", "2g", 0, 0.5, 0.6299], ["Cu", "1b", 0.5, 0.5, 0], ["Ga", "1c", 0.5, 0.5, 0.5], ["Ga", "1d", 0, 0, 0.5], ["Ga", "2g", 0, 0.5, 0.876]]}}, "notes_on_the_results": {"notes": ["No lower state came from starting with parallel spins."]}, "run_times": {"relaxation_and_ground_state": ["The learned potential PET-MAD, first guess at the structure, which DFT may not use (10 atoms): 16 s on 4 vCPUs (AMD EPYC).", "Our DFT code, r²SCAN single point, 5 runs (10 atoms): from 16 s (192 k-points, light settings) to 32 s (486 k-points) on 4 vCPUs (AMD EPYC), summing to 1.9 min.", "Our DFT code, r²SCAN relaxation (10 atoms, 196 k-points, 5 steps): 30 s on 4 vCPUs (AMD EPYC).", "Our DFT code, r²SCAN single point with band energies (10 atoms, 256 k-points, bands at 126 k-points): 18 s on 16 vCPUs (AMD EPYC).", "Our DFT code, r²SCAN single point with density of states (10 atoms, 147 k-points, 1,176-point k-mesh for the density of states): 38 s on 4 vCPUs (AMD EPYC).", "Our DFT code, r²SCAN+SOC single point with density of states (10 atoms, 147 k-points, 1,176-point k-mesh for the density of states): 62 s on 16 vCPUs (AMD EPYC).", "Together these used 34 vCPU-minutes."]}}